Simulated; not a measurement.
{"what": "The passage of one Fe atom through monolayer 1H-WSe₂ with one Se vacancy in the upper face.", "series": ["Metals through monolayer 1H-WSe₂ with one Se vacancy in the upper face (the metal changes)", "Fe through openings in monolayer 1H-WSe₂ (the opening changes)", "Fe through sheets with one chalcogen vacancy in the upper face (the sheet changes)"], "method": "Plane-wave PAW DFT in our DFT code, with a smooth cutoff about 510 eV, Gaussian smearing of 0.01 eV, a dipole correction and a search for lower electronic states at each minimum and top. Structures, and every value that names no other method, are from r²SCAN+rVV10 on Γ alone, at its own lattice constant. The values of HSE06+rVV10, rev-vdW-DF2, RPBE are single points at those structures, and not their own minima or saddles. HSE06's rVV10 has our DFT code's own fitted damping. RPBE has no dispersion. Each value under energies includes the change that r²SCAN+rVV10 gave on a Γ-centred 3×3 k-mesh. The periodic cell is neutral, with one guest, and the sheet free-standing, with no substrate, metal film or field. Energies are static, with no zero-point or thermal terms, and with collinear spin and no spin–orbit coupling.", "search": "The learned potential PET-MAD-S 1.6 proposed the structures: it dropped the atom on up to ten spots of each face (or of one, where they're alike) and put it at 16 random places in the sheet, all within 2.5 Å of the defect's middle, and relaxed 14 ways through, of which 3 had their minima relaxed in DFT. The minima and tops given here were then relaxed in r²SCAN+rVV10, with every atom free and the cell fixed, the tops by a climbing elastic band. The atom was also dropped into the widest channel, and straight over the potential's best landing, in r²SCAN+rVV10 itself. The path is the lowest over all those hops, which may be joined through copies by symmetry. Hops that looked far lower than the highest weren't climbed. No path was tried on which the atom stays behind in place of one of the sheet's, so a lower route may exist. Bands were split at their relaxed dips, which then count as stops. The landings and the path were chosen on the coarser k-mesh. In choosing the deepest minimum, one more within 0.15 eV of the lowest was also compared on the finer one.", "lab_check": "The barriers are unchecked, as we found no measured one for a metal's passage through a known opening. Against related measurements, mostly on supported sheets or bulk crystals, r²SCAN+rVV10 missed two of our marks. Taking a top under the free atom's energy plus 0.3 eV as passable, it gave 4 of 5 reported outcomes (3 of them inferred with DFT's help), but not the only one that was blocked, Au at bilayer silica. For K on graphene it gave a binding 46% (0.46 eV) stronger, and a height just over 7% lower, than those on graphite, against marks of 25% and 7%. It met our marks on 6 bond lengths in graphene's holes (1.2% off on average; 4 are EXAFS fits of N-doped carbon powders) and on adatoms' sites and magnetism (5 of 6 right, but not Co's site).", "known_errors": "The search can miss a lower path or minimum. A second one, with other random starts and twice the effort, moved 5 of 58 random cases' barriers by over 0.1 eV: one down by 0.4 eV (53%), and four up by 8 to 14%. Another learned potential led DFT to a barrier over 0.1 eV lower in 2 of 27 (by 4 to 5%), and to such a deeper minimum in 1 of 28 (by 7% of its binding). Cells about twice as large moved 10 barriers by 0.05 eV on average (1.5% of their mean, but 45% of the smallest), and their binding energies by up to 7%, though the cases that depend most on the k-mesh weren't among them. In 4 cases VASP, on the same structures, differed by up to 0.02 eV in the barrier (at most 8%) and up to 0.13 eV in the binding energy (29% of that one).", "definitions": "A minimum counts if the guest has pulled none of the sheet's atoms from its place and lies within 3.3 Å of the defect's axis, or else only where no other was found. A landing is the lowest such one that an atom dropped from that side relaxed into, which can lie within the sheet, or at which the proposed paths stopped at over 2.2 Å from the middle on that side, if the way from there has the same top. A barrier is the path's top over that landing, so it leaves out the energy to get away again afterwards. The binding energy is the free atom's and the empty sheet's, less that of the deepest minimum that counts, which needn't lie on the path. A height is over the sheet's middle plane, as that lies about the atom. The solid metal is bcc Fe.", "empty_sheet": {"cell": "W27Se53", "unstrained_lattice_constant_A": 3.299, "faces_are_alike": false, "widest_straight_channel_radius_to_the_nuclei_A": 1.81, "cell_moment_muB": {"r²SCAN+rVV10": 0.0, "HSE06+rVV10": 0.0, "rev-vdW-DF2": 0.0, "RPBE": 0.0}, "highest_filled_and_lowest_empty_level_from_the_upper_vacuum_eV": {"r²SCAN+rVV10": [-5.37, -4.03], "HSE06+rVV10": [-5.6, -3.85]}, "about": "This is the lowest form that was found from starts near the plain cut. One whose atoms have hopped to other sites could be lower.", "largest_move_as_the_opening_relaxed_A": 0.21}, "free_atom_moment_muB": {"r²SCAN+rVV10": 4.0, "HSE06+rVV10": 4.0, "rev-vdW-DF2": 4.0, "RPBE": 4.0}, "outcome": "In r²SCAN+rVV10 the cell's moment is 4 μB at the upper landing and 2 at the top, so the barrier assumes that the spin changes freely on the way.", "energies": {"barrier_from_above_eV": {"r²SCAN+rVV10": 3.07, "HSE06+rVV10": 3.42, "rev-vdW-DF2": 2.78, "RPBE": 2.81}, "barrier_from_below_eV": {"r²SCAN+rVV10": 0.87, "HSE06+rVV10": 1.07, "rev-vdW-DF2": 0.68, "RPBE": 0.78}, "binding_energy_eV": {"r²SCAN+rVV10": 3.73, "HSE06+rVV10": 3.28, "rev-vdW-DF2": 3.69, "RPBE": 2.96}, "top_over_the_free_atom_eV": {"r²SCAN+rVV10": -0.66, "HSE06+rVV10": 0.14, "rev-vdW-DF2": -0.92, "RPBE": -0.15}, "deepest_minimum_over_the_solid_metal_eV": {"r²SCAN+rVV10": 1.16}, "top_over_the_solid_metal_eV": {"r²SCAN+rVV10": 4.22}, "deepest_minimum_over_an_adatom_on_the_perfect_sheet_eV": {"r²SCAN+rVV10": -2.44, "HSE06+rVV10": -2.93, "rev-vdW-DF2": -2.16, "RPBE": -2.13}, "top_over_an_adatom_on_the_perfect_sheet_eV": {"r²SCAN+rVV10": 0.63, "HSE06+rVV10": 0.49, "rev-vdW-DF2": 0.62, "RPBE": 0.68}}, "agreement": {"barrier_from_above": "The 4 functionals span 0.64 eV (21% of r²SCAN+rVV10's value), and agree on the sign.", "binding_energy": "The 4 functionals span 0.77 eV (21% of r²SCAN+rVV10's value), and agree on the sign.", "top_over_the_free_atom": "The 4 functionals span 1.06 eV (161% of r²SCAN+rVV10's value), and differ in sign."}, "rates": {"about": "log₁₀ of the passages a second of an atom at the upper landing, by Arrhenius's law with an assumed, and not calculated, attempt frequency of 10¹³ per second. It leaves out getting away on the far side, and the atom's leaving by easier ways.", "at_100_C": {"r²SCAN+rVV10": -28.5, "HSE06+rVV10": -33.2, "rev-vdW-DF2": -24.5, "RPBE": -25.0, "spread_in_decades": 8.6}, "at_400_C": {"r²SCAN+rVV10": -10.0, "HSE06+rVV10": -12.6, "rev-vdW-DF2": -7.8, "RPBE": -8.0, "spread_in_decades": 4.8}}, "landing_from_above": {"height_A": 1.74, "nearest_neighbours_A": {"W": [2.55, 2.56, 2.58]}, "guest_hirshfeld_moment_muB": 3.28, "guest_bader_charge_e": 0.35, "largest_move_of_a_sheet_atom_A": 0.16, "cell_moment_muB": {"r²SCAN+rVV10": 4.0, "HSE06+rVV10": 4.0, "rev-vdW-DF2": 2.0, "RPBE": 2.0}, "highest_filled_and_lowest_empty_level_from_the_upper_vacuum_eV": {"r²SCAN+rVV10": [-4.41, -3.97], "HSE06+rVV10": [-4.74, -3.85]}}, "landing_from_below": {"height_A": -2.66, "nearest_neighbours_A": {"Se": [2.28, 2.28, 2.31], "W": [2.64]}, "guest_hirshfeld_moment_muB": 2.77, "guest_bader_charge_e": 0.63, "largest_move_of_a_sheet_atom_A": 0.27, "cell_moment_muB": {"r²SCAN+rVV10": 2.0, "HSE06+rVV10": 2.0, "rev-vdW-DF2": 2.0, "RPBE": 2.0}, "highest_filled_and_lowest_empty_level_from_the_upper_vacuum_eV": {"r²SCAN+rVV10": [-4.68, -4.05], "HSE06+rVV10": [-4.89, -3.87]}}, "top_of_the_path": {"height_A": -1.87, "nearest_neighbours_A": {"Se": [2.19, 2.25, 2.67], "W": [2.32, 3.09]}, "guest_hirshfeld_moment_muB": 2.33, "guest_bader_charge_e": 0.49, "sheet_bonds_opened": ["Se–W from 2.52 to 3.69 Å"], "largest_move_of_a_sheet_atom_A": 0.83, "cell_moment_muB": {"r²SCAN+rVV10": 2.0, "HSE06+rVV10": 4.0, "rev-vdW-DF2": 2.0, "RPBE": 2.0}, "highest_filled_and_lowest_empty_level_from_the_upper_vacuum_eV": {"r²SCAN+rVV10": [-4.9, -4.51], "HSE06+rVV10": [-5.11, -4.14]}, "energy_of_bending_the_sheet_alone_eV": 3.3}, "path": {"about": "From above to below, in r²SCAN+rVV10, without the finer mesh. Energies count from the landing from above, and the images' include the smearing's entropy.", "steps": [{"minimum_eV": 0.0, "height_A": 1.74, "nearest_neighbours_A": {"W": [2.55, 2.56, 2.58]}}, {"hop": "climbed", "top_eV": 2.52, "images_height_A": [1.74, 1.71, 1.25, 0.72, 0.22, -0.28, -0.53, -0.95, -1.4], "images_eV": [0.0, 0.04, 0.48, 1.35, 2.06, 2.52, 2.4, 2.31, 2.19], "images_cell_moment_muB": [4.0, 4.0, 2.0, 2.0, 2.0, 2.0, 2.0, 2.0, 2.0]}, {"minimum_eV": 2.19, "height_A": -1.4, "nearest_neighbours_A": {"Se": [2.23, 2.28, 2.33], "W": [2.38, 2.52, 2.58]}}, {"hop": "climbed", "top_eV": 3.03, "images_height_A": [-1.4, -1.87, -2.37, -2.65], "images_eV": [2.19, 3.03, 2.53, 2.2], "images_cell_moment_muB": [2.0, 2.0, 2.0, 2.0]}, {"minimum_eV": 2.2, "height_A": -2.66, "nearest_neighbours_A": {"Se": [2.28, 2.28, 2.31], "W": [2.64]}}], "crosses_this_far_from_the_axis_A": 1.7, "higher_paths_tops_eV": [3.74]}, "structures": {"about": "Cartesian positions in Å, from r²SCAN+rVV10, of the guest and of 24 of the sheet's atoms about its way.", "cell": [[14.846, 8.572, 0.0], [-14.846, 8.572, 0.0], [0.0, 0.0, 17.0]], "empty": ["W 3.27 -1.89 -0.04", "W 1.53 0.88 -0.10", "Se 3.18 0.00 1.62", "Se 3.28 0.02 -1.70", "Se -4.93 2.85 1.68", "W -1.53 0.88 -0.10", "Se 0.00 0.00 -1.87", "W -3.29 3.78 0.00", "Se -1.59 2.75 1.62", "Se -1.66 2.83 -1.70", "W 0.00 3.77 -0.04", "Se 1.59 2.75 1.62", "Se 1.66 2.83 -1.70", "Se 0.00 5.66 1.66", "W 3.29 3.78 0.00", "W -3.27 -1.89 -0.04", "Se -1.59 -2.75 1.62", "Se -1.62 -2.85 -1.70", "W 0.00 -1.77 -0.10", "Se 1.59 -2.75 1.62", "Se 1.62 -2.85 -1.70", "W -4.92 0.96 0.00", "Se -3.18 0.00 1.62", "Se -3.28 0.02 -1.70"], "landing_from_above": ["Fe -0.01 0.13 1.65", "W 3.31 -1.89 -0.03", "W 1.68 0.89 -0.11", "Se 3.26 -0.02 1.64", "Se 3.35 -0.02 -1.74", "Se -4.94 2.84 1.66", "W -1.69 0.91 -0.12", "Se 0.00 0.02 -1.78", "W -3.29 3.79 0.00", "Se -1.62 2.77 1.63", "Se -1.66 2.88 -1.71", "W 0.00 3.78 -0.02", "Se 1.61 2.76 1.63", "Se 1.65 2.87 -1.71", "Se 0.00 5.68 1.67", "W 3.29 3.79 0.00", "W -3.30 -1.88 -0.03", "Se -1.62 -2.76 1.64", "Se -1.64 -2.84 -1.68", "W 0.01 -1.81 -0.05", "Se 1.63 -2.76 1.65", "Se 1.65 -2.85 -1.69", "W -4.95 0.94 -0.01", "Se -3.26 -0.01 1.64", "Se -3.36 -0.02 -1.74"], "landing_from_below": ["Fe -1.67 0.97 -2.83", "W 3.26 -1.88 -0.02", "W 1.52 0.97 -0.14", "Se 3.14 0.04 1.60", "Se 3.32 0.02 -1.68", "Se -4.92 2.84 1.69", "W -1.44 0.84 -0.20", "Se 0.20 -0.12 -2.01", "W -3.32 3.79 -0.01", "Se -1.56 2.70 1.52", "Se -1.67 3.00 -1.80", "W 0.04 3.80 -0.08", "Se 1.59 2.78 1.61", "Se 1.70 2.88 -1.75", "Se 0.00 5.65 1.65", "W 3.29 3.80 0.00", "W -3.27 -1.94 -0.08", "Se -1.61 -2.76 1.61", "Se -1.64 -2.91 -1.75", "W -0.08 -1.81 -0.15", "Se 1.54 -2.74 1.60", "Se 1.64 -2.89 -1.69", "W -4.94 0.98 -0.01", "Se -3.12 0.00 1.52", "Se -3.44 -0.05 -1.80"], "top_of_the_path": ["Fe -0.96 1.51 -2.06", "W 3.27 -1.91 -0.01", "W 1.56 0.85 -0.23", "Se 3.13 0.03 1.57", "Se 3.37 -0.04 -1.74", "Se -4.90 2.87 1.66", "W -1.33 0.57 0.03", "Se 0.27 -0.38 -2.05", "W -3.37 3.89 -0.08", "Se -1.60 2.73 1.39", "Se -1.85 3.51 -2.14", "W -0.05 3.84 -0.26", "Se 1.49 2.75 1.44", "Se 1.66 2.83 -1.85", "Se -0.01 5.61 1.57", "W 3.26 3.78 -0.08", "W -3.26 -1.91 -0.01", "Se -1.60 -2.78 1.67", "Se -1.64 -2.95 -1.67", "W 0.00 -1.91 -0.07", "Se 1.60 -2.79 1.67", "Se 1.67 -2.99 -1.65", "W -4.89 0.98 -0.02", "Se -3.18 -0.01 1.67", "Se -3.16 0.05 -1.67"]}, "run_times": ["relaxation with r²SCAN+rVV10 in our DFT code (3 atoms): 8 s on 8 vCPUs (AMD EPYC).", "starting structures, relaxed by the learned potential PET-MAD-S 1.6 (80 atoms): 46 s on 4 vCPUs (AMD EPYC).", "r²SCAN+rVV10 relaxations in our DFT code, with searches for lower electronic states, 30 runs (80 to 81 atoms): 137 to 1,291 s each on 16 vCPUs (AMD EPYC, Intel Xeon).", "a search for resting places and paths, by the learned potential PET-MAD-S 1.6 (81 atoms): 1,690 s on 8 vCPUs (AMD EPYC).", "r²SCAN+rVV10 climbing elastic band in our DFT code, with a search for lower electronic states at its top, 6 runs (81 atoms): 1,653 to 3,070 s each on 16 vCPUs (AMD EPYC).", "single points in our DFT code, with searches for lower electronic states, by r²SCAN+rVV10, rev-vdW-DF2, RPBE, 6 runs (1 to 81 atoms): 396 to 2,419 s each on 16 vCPUs (AMD EPYC, Intel Xeon, Intel Xeon 6975P-C).", "HSE06+rVV10 single point in our DFT code, started from r²SCAN+rVV10's, with searches for lower electronic states, 2 runs (81 atoms): 2,022 to 8,618 s each on 16 vCPUs (AMD EPYC, Intel Xeon).", "HSE06+rVV10 single point in our DFT code, started from r²SCAN+rVV10's, with searches for lower electronic states (81 atoms): 60 s on one H100.", "single points in our DFT code, with searches for lower electronic states, by r²SCAN+rVV10 (80 atoms): 1,067 s on 16 vCPUs (Intel Xeon).", "HSE06+rVV10 single point in our DFT code, started from r²SCAN+rVV10's, with searches for lower electronic states, 2 runs (1 to 80 atoms): 28 to 48 s each on one H200.", "r²SCAN+rVV10 relaxation of the solid metal in our DFT code (1 atoms): 9 s on 8 vCPUs (AMD EPYC)."]}